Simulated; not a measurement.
{"formula": "SbSI", "space_group": "Pnma", "property": "Seebeck coefficient against doping and temperature", "of": {"carriers": "electrons"}, "method": {"name": "Boltzmann equation at a constant relaxation time, on r²SCAN's bands with spin–orbit coupling and without rVV10", "program": "The DFT code and BoltzTraP2 26.3.1", "known_error": "In our only tests with gaps over 1 eV in r²SCAN, on three oxides and TiCoSb, whose gaps reach 2.2 eV, it fell short of all 14 measured coefficients, typically by a third. Our checks add no k-points between the lines that a note describes, so a value can occasionally be off by several times what they show, above all where many bands cross near an edge, as in a supercell."}, "notes": ["Each mass is that of one parabolic band with as many electrons and the same conductivity or Seebeck coefficient.", "The values without an axis are for grains of all orientations side by side.", "While one sign of carrier conducts, the coefficient depends on how the relaxation time changes with energy, and not on its length. The second set of values has scattering in proportion to the density of states, which in doped crystals missed measurements by more, nearly always falling short, and sometimes had the wrong sign.", "The highest power factor is sought among the dopings of 10¹⁷ to 10²¹ per cm³ that give the coefficient the carriers' own sign, and leave the Fermi level within 0.5 eV of the gap.", "Doping only moves the Fermi level in the static crystal's bands, which is crude at 10²¹ per cm³. Phonon drag and polarons are left out, and whether the crystal can be so doped or so heated isn't calculated.", "The remaining notes are on the crystal's structure and ground state.", "The gap in r²SCAN+rVV10 is typically 20 to 30% too narrow, by our tests.", "With spin–orbit coupling a gap in r²SCAN+rVV10 is usually too narrow, so it needn't be nearer the real one than the gap without."], "caution": "The crystal's structure or ground state is in some doubt; see the notes after the results.", "structure": {"cell": {"a": 8.632, "b": 4.086, "c": 10.234}, "sites": [["Sb", "4c", 0.1174, 0.25, 0.1239], ["S", "4c", 0.3459, 0.25, 0.4549], ["I", "4c", 0.0092, 0.25, 0.6731]], "relaxed_in": "r²SCAN+rVV10", "starting_structure": "a measured one from the Crystallography Open Database"}, "values": {"net_doping_per_cm3": [1e+18, 1e+19, 1e+20, 1e+21], "seebeck_coefficient_microvolt_per_K": {"300 K": [-534, -337, -149, -24], "600 K": [-608, -410, -215, -56], "900 K": [-652, -453, -257, -85]}, "seebeck_coefficient_with_scattering_by_density_of_states_microvolt_per_K": {"300 K": [-497, -301, -119, 3], "600 K": [-573, -375, -181, -14], "900 K": [-614, -415, -219, -37]}, "seebeck_coefficient_by_axis_microvolt_per_K": {"a": {"300 K": [-517, -321, -142, -56], "600 K": [-625, -427, -240, -117], "900 K": [-699, -501, -309, -150]}, "b": {"300 K": [-538, -340, -152, -23], "600 K": [-610, -412, -217, -52], "900 K": [-652, -453, -257, -79]}, "c": {"300 K": [null, -332, -143, -18], "600 K": [-599, -401, -206, -52], "900 K": [-643, -445, -249, -82]}}, "conductivity_over_relaxation_time_1e18_per_ohm_m_s": {"300 K": [0.061, 0.6, 5.6, 32], "600 K": [0.05, 0.49, 4.7, 30], "900 K": [0.041, 0.41, 3.9, 27]}, "conductivity_over_relaxation_time_by_axis_1e18_per_ohm_m_s": {"a": {"300 K": [0.0076, 0.074, 0.63, 5.1], "600 K": [0.006, 0.06, 0.57, 5.7], "900 K": [0.0058, 0.058, 0.58, 6.0]}, "b": {"300 K": [0.12, 1.2, 11, 68], "600 K": [0.1, 1.0, 9.7, 63], "900 K": [0.084, 0.84, 8.1, 56]}, "c": {"300 K": [null, 0.53, 4.8, 22], "600 K": [0.041, 0.41, 3.8, 22], "900 K": [0.033, 0.33, 3.1, 20]}}, "undoped_seebeck_coefficient_microvolt_per_K": {"900 K": -464}, "undoped_seebeck_coefficient_with_scattering_by_density_of_states_microvolt_per_K": {"900 K": -823}, "undoped_seebeck_coefficient_by_axis_microvolt_per_K": {"a": {"900 K": 150}, "b": {"900 K": -601}, "c": {"900 K": -326}}, "undoped_conductivity_over_relaxation_time_1e18_per_ohm_m_s": {"900 K": 0.00053}, "undoped_conductivity_over_relaxation_time_by_axis_1e18_per_ohm_m_s": {"a": {"900 K": 0.00012}, "b": {"900 K": 0.001}, "c": {"900 K": 0.00046}}, "undoped_carriers_of_each_sign_per_cm3": {"900 K": 9500000000000000.0}, "fermi_level_above_the_conduction_band_bottom_eV": {"300 K": [-0.1, -0.04, 0.03, 0.23], "600 K": [-0.26, -0.14, -0.01, 0.22], "900 K": [-0.43, -0.25, -0.06, 0.2]}, "conductivity_mass_in_electron_masses": {"300 K": [0.46, 0.47, 0.5, 0.88], "600 K": [0.57, 0.57, 0.6, 0.93], "900 K": [0.69, 0.69, 0.72, 1.0]}, "seebeck_mass_in_electron_masses": {"300 K": [1.4, 1.4, 1.3, 0.79], "600 K": [1.2, 1.2, 1.2, 0.94], "900 K": [1.1, 1.1, 1.1, 0.99]}, "highest_power_factor_over_relaxation_time_1e10_W_per_m_K2_s": {"300 K": 13, "600 K": 23, "900 K": 31}, "doping_at_that_power_factor_per_cm3": {"300 K": 8e+19, "600 K": 2e+20, "900 K": 3e+20}, "seebeck_coefficient_at_that_power_factor_microvolt_per_K": {"300 K": -166, "600 K": -174, "900 K": -179}, "gap_of_these_bands_eV": 1.68}, "ground_state": {"method": "r²SCAN+rVV10", "program": "dft", "energy_above_hull_meV_per_atom": 0, "magnetic_order": "none"}, "notes_on_the_results": {"notes": ["The bands have a gap of 1.68 eV, against a gap of 1.90 eV without spin–orbit coupling.", "Within 0.3 eV of their bottom, the conduction bands have minima at the zone-boundary point k = (0.5, 0, 0.5) (one valley, shared by 2 bands) and at a point near k = (0.35, 0.23, 0) (4 valleys, 0.26 eV higher). Here k is in the reciprocal axes of the conventional cell. Valleys with a barrier of under 15 meV between them count as one. Where two bands cross, the interpolation can make the crossing look like a valley.", "The sums count the calculated bands' states within 1.2 eV of the band edges, with BoltzTraP2's limit on the Fermi function's argument (fd._FD_XMAX) set to 60. For the second set, our script finds the mean squared velocity at each energy in bins of 0.005 meV, on up to eight randomly shifted k-meshes.", "BoltzTraP2 interpolated the bands from 956 k-points that symmetry leaves distinct, and misses further points near the edges by about 1 meV. The crystal's lattice planes lie up to 10.2 Å apart, so each k-point near a band edge was put on a line of 12 across the zone, at right angles to those planes. As a check, the sums were repeated with lines of half as many, and with a Fourier series that is smoother from one line to the next, each time with other random shifts. That changes the given tables of Seebeck coefficients and conductivities by 5% or less, with a coefficient's size taken as at least 86 μV/K and at most 500. Any that it changes by over 5%, or doesn't give, is null, as is an axis's coefficient wherever its conductivity is. So is any mass or power factor that rests on one, or itself changes by over 10%, or whose best doping isn't settled.", "The undoped values hang on the gap, and the coefficient above all on the assumption that electrons and holes have the same relaxation time. At 900 K they hold only for a perfect crystal, since a real one's defects can outnumber so few carriers. At 300 and 600 K so few carriers cross the gap that they aren't given.", "The remaining notes are on the crystal's structure and ground state.", "Only estimates put some other structures of this formula higher, so one may still be lower. They rest on stored DFT results in the DFT code's r²SCAN, shifted by a fit to the scale of the DFT code's r²SCAN+rVV10. Only the shift depends on structures that a learned potential relaxed."]}, "run_times": {"this_property": ["r²SCAN single point, 2 runs (12 atoms): 6 s (36 k-points) and 30 s (120 k-points) on 4 vCPUs.", "r²SCAN single point with band energies, 4 runs (12 atoms, 36 k-points): from 16 s (bands at 68 k-points) to 32 s (bands at 30 k-points) on 4 vCPUs, summing to 1.7 min.", "r²SCAN single point with band energies (12 atoms, 36 k-points, bands at 65 k-points): 3 s on one H100 GPU.", "r²SCAN single point with band energies (12 atoms, 36 k-points, bands at 10 k-points): 4 s on 16 vCPUs (AMD EPYC).", "r²SCAN+SOC single point with band energies, 4 runs (12 atoms, 36 k-points): from 19 s (bands at 29 k-points) to 70 s (bands at 166 k-points) on 16 vCPUs (AMD EPYC), summing to 2.6 min.", "r²SCAN+SOC single point with band energies, 3 runs (12 atoms, 36 k-points): from 2.1 min (bands at 210 k-points) to 4.6 min (bands at 209 k-points) on 16 vCPUs (Intel Xeon), summing to 8.8 min.", "BoltzTraP2, band interpolation and Boltzmann transport, 3 runs (12 atoms, 15 bands): from 21 s to 40 s (both of those: 956 irreducible k-points) on 4 vCPUs (Intel Xeon), summing to 99 s.", "BoltzTraP2, band interpolation and search for valleys (12 atoms, 15 bands, 333 irreducible k-points): 11 s on 4 vCPUs (AMD EPYC).", "Together these used 3.4 vCPU-hours and 3 s of an H100."]}}